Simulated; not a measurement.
{"formula": "Hf2TiS6", "space_group": "C2/m", "property": "point defect", "of": {"defect": "S vacancy", "site": ["S", "4i", 0.3689, 0, 0.9778]}, "method": {"name": "HSE06 supercell at one k-point, with the atoms held where r²SCAN+rVV10 left them after a search in PBEsol, and corrected for its size", "program": "VASP 6.6.1, with our DFT code for the band gap and the permittivities, and pydefect 0.10.1 for the correction", "known_error": "Seven anion vacancies' levels were 0.5 eV from measured ones on average."}, "notes": ["VASP then ran HSE06 on four of the defect's structures and on the perfect cell, with the atoms held. Those are the states that were stable in r²SCAN or might become so, and the hybrid hasn't tested any other charge. The valence-band top is the perfect cell's highest level, moved by r²SCAN's step from its k-point to the true top, and the gap of 1.3 eV is HSE06's by our DFT code. These values leave out spin–orbit coupling, which hardly changes the ground state's gap."], "caution": "Some of these results are doubtful; see the notes after them.", "structure": {"cell": {"a": 13.21, "b": 3.564, "c": 8.495, "beta": 105.65}, "sites": [["Hf", "4i", 0.3342, 0, 0.6719], ["Ti", "2a", 0, 0, 0], ["S", "4i", 0.0262, 0, 0.2949], ["S", "4i", 0.306, 0, 0.3623], ["S", "4i", 0.3689, 0, 0.9778]], "relaxed_in": "r²SCAN+rVV10", "starting_structure": "a calculated one from the Alexandria database"}, "values": {"host_band_gap_eV": 1.31, "stable_charges": [2, 1, 0], "further_charges_may_be_stable": true, "transition_levels": [{"charges": "+2/+1", "above_valence_band_eV": 0.69, "below_conduction_band_eV": 0.62}, {"charges": "+1/0", "above_valence_band_eV": null, "below_conduction_band_eV": null}]}, "ground_state": {"method": "r²SCAN+rVV10", "program": "our DFT code", "energy_above_hull_meV_per_atom": 14, "magnetic_order": "none"}, "notes_on_the_results": {"notes": ["Charges from +2 to 0 were calculated, in a supercell of 54 atoms whose images lie 10.7 Å apart. There, at one mean-value k-point, away from Γ, VASP relaxed seven defect structures with PBEsol, and then, with r²SCAN+rVV10, the best at each charge that the defect held. A relaxation stops, often at its first step in the second functional, once it is predicted to gain under 4 meV more in the first or 8 meV in the second, and that gain is counted. One that runs out of steps may have up to 50 meV left. The size correction (after Kumagai and Oba) uses a static permittivity of 6 to over 200 by axis. Of three sites it is on the one that is lowest at a charge of +2, by 0.48 and 0.65 eV in PBEsol. Its other charges were started only there, and on another site its levels may differ.", "As the Fermi level rises through the gap, the defect's charge goes from +2 to +1, then 0. (+2/+1) lies 0.69 eV above the valence-band top and 0.62 eV below the conduction-band bottom. (+1/0) isn't settled: at a charge of 0, a further electron may well be held like the one before it, but this method can't show by how much. It isn't known whether the defect can turn negative.", "Counting from the valence-band top, the study from r²SCAN+rVV10's energies, in the same gap, has (+2/+1) at 0.77 eV; (+1/0) not settled. Not all of that study's levels are settled.", "At a charge of +2, its 2 nearest Ti (at first 2.46 Å away) move about 0.35 Å outwards, and its nearest Hf (at first 2.51 Å away) moves about 0.3 Å outwards. At a charge of +1, with one unpaired electron and 55% of the atoms' spin on one Ti, its 2 nearest Ti (at first 2.46 Å away) move about 0.35 Å outwards, and its nearest Hf (at first 2.51 Å away) moves about 0.3 Å outwards.", "In HSE06 some of the charge is in a band at a charge of 0, so that state is left out.", "These further numbers aren't settled. A state at a charge of 0 isn't counted, since some of the charge is in a band. If it is counted, then by HSE06's own states, at +2, +1 and 0, (+1/0) lies 0.25 eV inside the conduction band. The energy of so spread an electron depends on the cell. At its one k-point, the perfect crystal's lowest empty level lies 0.28 eV above the conduction-band bottom, and the electron gains up to 0.11 eV by exchange with itself.", "The remaining notes are on the crystal's structure and ground state.", "At its size, the gap in r²SCAN+rVV10 is typically 20 to 40% too narrow, by our tests, and can be under half the real one."]}, "run_times": {"this_property": ["Our DFT code, r²SCAN single point, 2 runs (9 atoms): 7 s (60 k-points) and 16 s (225 k-points) on 4 vCPUs (AMD EPYC).", "Our DFT code, r²SCAN single point with band energies (9 atoms, 120 k-points, bands at 206 k-points): 10 s on 16 vCPUs (AMD EPYC).", "Our DFT code, r²SCAN single point with band energies (9 atoms, 120 k-points, bands at 52 k-points): 15 s on 4 vCPUs (AMD EPYC).", "Our DFT code, HSE06 single point with band energies (9 atoms, 96 k-points, bands at 8 k-points): 60 min on 16 vCPUs (AMD EPYC).", "Our DFT code, r²SCAN single point with band energies (9 atoms, 135 k-points, bands at 4 k-points): 9 s on 4 vCPUs (AMD EPYC).", "Our DFT code, r²SCAN DFPT Γ-point phonons, permittivity and Born charges with their ground state (9 atoms, 225 k-points, further k-points of its own for the field's response): 67 s on 16 vCPUs (AMD EPYC).", "Our DFT code, r²SCAN DFPT Γ-point phonons with their ground state (9 atoms, 960 k-points): 1.7 min on 16 vCPUs (AMD EPYC).", "pydefect, finite-size charge corrections, 13 runs: 2 to 8 s each on 4 vCPUs, summing to 44 s.", "Its runs, timed or not, include those on the perfect crystal, and the semilocal search for the defect's structures."]}}